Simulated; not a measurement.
{"formula": "SrCu4F12", "space_group": "Im-3", "property": "Bader charges", "method": {"name": "r²SCAN, with Bader's analysis of the density", "program": "our DFT code", "known_error": "In our tests on over 100 crystals, our DFT code's and VASP's mean charges of an element differed by 0.01 e in the median, and by about 0.3 e at most, in perchlorates, where our DFT code's match a calculation with all the electrons."}, "notes": ["A Bader charge is not an oxidation state: in a salt it's usually smaller, and in an alloy it also counts how the atoms share the space.", "Our own script averages the atoms' charges, and gives any maximum of the density on a bond between two like atoms of a non-metal or metalloid to those atoms.", "Electrons between the atoms, as in an electride, count as an atom's unless the density has a maximum there.", "The remaining notes are on the crystal's structure and ground state.", "Without a U, r²SCAN can turn an insulating oxide or halide with moments into a metal.", "r²SCAN can give a metal moments that are too large, or that the real one lacks, and can choose the wrong order."], "caution": "The crystal's structure or ground state is in some doubt; see the notes after the results.", "structure": {"cell": {"a": 7.642}, "sites": [["Sr", "2a", 0, 0, 0], ["Cu", "8c", 0.25, 0.25, 0.25], ["F", "24g", 0, 0.215, 0.2648]], "relaxed_in": "r²SCAN", "starting_structure": "a calculated one from the Open Quantum Materials Database"}, "values": {"mean_charges_e": {"Sr": 1.72, "Cu": 1.64, "F": -0.69}, "mean_basin_volumes_Å3": {"Sr": 14.6, "Cu": 7.7, "F": 13.8}}, "ground_state": {"method": "r²SCAN", "program": "our DFT code", "energy_above_hull_meV_per_atom": 0, "magnetic_order": "antiferromagnetic"}, "notes_on_the_results": {"notes": ["The basins leave out 5% of the cell, where the density is under 0.001 electrons per bohr³.", "The remaining notes are on the crystal's structure and ground state.", "In its magnetic order, a distortion strains the crystal by up to 2.5% and shifts atoms by up to 0.04 Å, which is averaged out in the structure that is given."]}, "run_times": {"this_property": ["Our DFT code, r²SCAN single point with Bader charges (17 atoms, 500 k-points, spin-polarised): 71 s on 16 vCPUs (AMD EPYC)."]}}